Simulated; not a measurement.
{"formula": "CsK2TlBr4", "space_group": "P2/m", "property": "refractive index and optical absorption", "method": {"name": "r²SCAN+rVV10 by independent particles, moved to HSE06's gap, without excitons, local fields, phonons or spin–orbit coupling", "program": "dft", "known_error": "In our tests on 54 crystals with direct gaps over 1.2 eV, it missed the refractive index measured below the gap by 3% on average, while Abbe numbers were about a quarter too high, and absorption near the edge was often only half the measured."}, "notes": ["If p, d or f levels of Tl form a band edge, spin–orbit coupling mixes them, which can shrink the spread between polarisations.", "The onsets share the error of HSE06's gap. In our tests on ten halides of Tl or Pb, HSE06 without spin–orbit coupling missed the measured gap by 0.3 eV on average, either way.", "In our tests on five halides of Tl or Pb, HSE06's gap with the coupling was 0.4 to 1.0 eV narrower than the measured one.", "Coordinates of k are in the reciprocal axes of the conventional cell.", "The remaining notes are on the crystal's structure and ground state.", "Without spin–orbit coupling, the gap in r²SCAN+rVV10 of a halide of Tl or Pb is typically about 10% too narrow.", "With spin–orbit coupling a gap in r²SCAN+rVV10 is usually too narrow, so it needn't be nearer the real one than the gap without."], "caution": "Some of these results are doubtful; see the notes after them.", "values": {"refractive_index_at_long_wavelengths": 1.75, "electronic_permittivity": 3.07, "refractive_index_at_589_nm": 1.79, "refractive_index_at_589_nm_by_polarisation": {"nearly perpendicular to the bc plane": 1.79, "along b": 1.79, "at 9° from c": 1.81}, "birefringence_at_long_wavelengths": 0.018, "birefringence_at_589_nm": 0.021, "abbe_number": 25, "onset_of_direct_absorption_at_1_per_μm_eV": 4.76, "onset_above_band_gap_eV": 0.16, "onset_of_direct_absorption_at_10_per_μm_eV": 5.17, "direct_absorption_at_589_nm_per_μm": 0, "efficiency_of_an_ideal_solar_cell_0.5_μm_thick_by_direct_absorption_percent": 0.0}, "structure": {"cell": {"a": 8.189, "b": 4.722, "c": 8.329, "beta": 109.04}, "sites": [["Cs", "1a", 0, 0, 0], ["K", "1f", 0, 0.5, 0.5], ["K", "1g", 0.5, 0, 0.5], ["Tl", "1e", 0.5, 0.5, 0], ["Br", "2m", 0.2566, 0, 0.7372], ["Br", "2n", 0.2689, 0.5, 0.2714]], "relaxed_in": "r²SCAN+rVV10", "starting_structure": "a calculated one from the Alexandria database"}, "ground_state": {"method": "r²SCAN+rVV10", "program": "dft", "energy_above_hull_meV_per_atom": 32, "magnetic_order": "none"}, "notes_on_the_results": {"notes": ["Every transition is moved up by 0.55 eV, which makes the least direct gap 4.71 eV, as in HSE06. The band gap in HSE06 is 4.61 eV, and without phonons nothing is absorbed between the two.", "The transition across r²SCAN+rVV10's least direct gap, at the zone-boundary point k = (0.5, 0, 0), is allowed: its Kane energy 2|p|²/m is 1.13 eV, as a mean over polarisations.", "Some polarisation reaches 1 per μm at 4.72 eV, and at 5.10 eV all of them do, a spread of 0.38 eV. The first polarisation lies nearly perpendicular to the bc plane and the last along b, 90° apart.", "Up to 12 eV, the mean ε₂, smoothed by 0.1 eV, has peaks of 4.5 at 6.2 eV and 3.7 at 9.4 eV.", "Spin–orbit coupling, which is left out, narrows the least direct gap by 0.26 eV, and may move the onsets by as much."]}, "run_times": {"this_property": ["HSE06 single point with band energies (8 atoms, 16 k-points, bands at 2 k-points): 9 s on 16 vCPUs (Intel Xeon).", "r²SCAN+rVV10 single point with independent-particle optics (8 atoms, 54 k-points, 86 bands, k·p interpolation between the k-points): 32 s on 4 vCPUs (AMD EPYC).", "r²SCAN+rVV10 single point with independent-particle optics (8 atoms, 54 k-points, 1 k-point for the optics, 24 empty bands): 16 s on 4 vCPUs (AMD EPYC).", "Together these used 5.6 vCPU-minutes."]}}